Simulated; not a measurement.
{"formula": "CaMnTe2", "space_group": "P-3m1", "property": "altermagnetism and spin splitting", "method": {"name": "r²SCAN+rVV10", "program": "dft", "known_error": "Its classing of a given order agreed with a second analysis for all 137 antiferromagnets in our tests, so it is as sure as the calculated order and structure."}, "notes": ["These values belong to the calculated collinear order, which may well not be the real one, and another order would have others.", "The values leave out spin–orbit coupling.", "The remaining notes are on the crystal's structure and ground state.", "Without a U, the gap in r²SCAN+rVV10 of a compound with moments on an open d shell can be several times too narrow.", "r²SCAN+rVV10 can choose the wrong magnetic order, or give one to a crystal that really has none."], "structure": {"cell": {"a": 4.265, "c": 7.151}, "sites": [["Ca", "1a", 0, 0, 0], ["Mn", "1b", 0, 0, 0.5], ["Te", "2d", "1/3", "2/3", 0.2749]], "relaxed_in": "r²SCAN+rVV10", "starting_structure": "a calculated one from the Alexandria database"}, "values": {"is_altermagnet": false, "largest_spin_moment_within_a_sphere_μB": 4.49}, "ground_state": {"method": "r²SCAN+rVV10", "program": "dft", "energy_above_hull_meV_per_atom": 60, "magnetic_order": "antiferromagnetic"}, "notes_on_the_results": {"notes": ["In the calculated order, spins are opposed in 2/3 of the Mn–Mn pairs at 4.27 Å. The real crystal's pattern can be another.", "It isn't an altermagnet, since a translation takes one spin's atoms to the other's, which makes the two spins' bands the same at every k-point. None of the orders that were searched is one."]}}